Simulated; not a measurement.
{"formula": "V2O5", "space_group": "Pmmn", "property": "point defect", "of": {"defect": "Eu on V's site"}, "method": {"name": "r²SCAN+rVV10 supercell at one k-point, searched from several starting structures in PBEsol, corrected for its size, and set against HSE06's band edges", "program": "VASP 6.6.1, with our DFT code for the band edges and the permittivity, and pydefect 0.10.1 for the correction", "known_error": "Levels of a 4f shell weren't checked against measurement, but in r²SCAN Eu's lay 1.1 and 2.9 eV nearer the valence band, in two crystals, than an empirical model of spectra puts them; formation energies were 0.5 eV off for Schottky and Frenkel pairs, nearly all in halides, and a like calculation of neutral oxygen vacancies was 0.8 eV off."}, "notes": ["Charges from +2 to −4 were calculated, in a supercell of 112 atoms whose images lie 11.0 Å apart. There, at one mean-value k-point, away from Γ, VASP relaxed 26 defect structures with PBEsol, and then, with r²SCAN+rVV10, the best at each charge that the defect held. A relaxation stops, often at its first step in the second functional, once it is predicted to gain under 4 meV more in the first or 8 meV in the second, and that gain is counted. One that runs out of steps may have up to 50 meV left. The size correction (after Kumagai and Oba) uses a static permittivity of 5 to 27 by axis.", "Each charge's spin was set by Hund's rule. Only the nearest neighbours are listed, so longer bonds may be left out.", "The remaining notes are on the crystal's structure and ground state.", "A real form can lie above another if it is made at high pressure or temperature. DFT can also misrank two forms, as r²SCAN puts rutile above anatase, and hcp Co above bcc.", "In our tests on thirteen oxides of pentavalent V, the gap in r²SCAN was from 13% narrower than the measured one to 30% wider, and more often wider."], "caution": "Some of these results are doubtful; see the notes after them.", "values": {"stable_charges": null, "transition_levels": null}, "structure": {"origin_choice": 2, "cell": {"a": 3.535, "b": 11.564, "c": 4.222}, "sites": [["V", "4e", 0.25, 0.1018, 0.1118], ["O", "2a", 0.25, 0.25, 1.0064], ["O", "4e", 0.25, 0.1032, 0.4852], ["O", "4e", 0.25, 0.5687, 0.9962]], "relaxed_in": "r²SCAN+rVV10", "starting_structure": "a measured one from the Crystallography Open Database"}, "ground_state": {"method": "r²SCAN+rVV10", "program": "our DFT code", "energy_above_hull_meV_per_atom": 13, "magnetic_order": "none"}, "notes_on_the_results": {"notes": ["The band edges are HSE06's, by our DFT code, 3.3 eV apart. Aligned by the mean electrostatic potential, HSE06's valence-band top lies 0.66 eV below r²SCAN+rVV10's, and its conduction-band bottom 0.59 eV above r²SCAN+rVV10's, whose gap is 2.01 eV with the supercell's settings. Unless it is said below, a deep level stays put while those edges move, so its depth changes by that edge's shift.", "The defect's levels aren't settled, since at a charge of −3 and −4 a run didn't finish or didn't settle.", "The study goes on without counting those runs of the defect, so none of the numbers below is settled. That leaves no calculated state at a charge of −3 and −4, though one there may be stable. It may lie far lower, so any formation energy below may be far too high, and any charge beyond those that were calculated is a guess. As the Fermi level rises through the gap, the defect's charge goes from +1 to 0, then −2. (+1/0) lies 1.17 eV above the valence-band top and 2.09 eV below the conduction-band bottom. (0/−2) lies 2.50 eV above the valence-band top and 0.76 eV below the conduction-band bottom. It takes more than one electron at once (negative U), and there the charge −1 lies 0.22 eV higher.", "At a charge of −2, with six unpaired electrons and 95% of the atoms' spin on one Eu, it has 5 O at 2.03 to 2.42 Å, where V had 5 O at 1.58 to 2.03 Å, and lies 0.8 Å off the site, and one O atom has moved 1.1 Å away from the defect's site. At a charge of 0, with six unpaired electrons and 96% of the atoms' spin on one Eu, it has 7 O at 2.20 to 2.58 Å, where V had 5 O at 1.58 to 2.03 Å, and lies 0.9 Å off the site, and one O atom has moved 1.4 Å away from the defect's site. At a charge of +1, with five unpaired electrons and 84% of the atoms' spin on one Eu, it has 7 O at 2.22 to 2.53 Å, where V had 5 O at 1.58 to 2.03 Å, and lies 0.8 Å off the site, and one O atom has moved 1.6 Å away from the defect's site.", "Formation energy, not settled: 3.71 eV with the Fermi level in mid-gap (2.54 eV at the valence-band top and 2.18 eV at the conduction-band bottom), under the conditions of growth that favour the defect most, with chemical potentials, counted from the elements at 0 K, of −7.82 eV for Eu and −5.98 eV for V, in equilibrium with solid V₃O₇ from the Materials Project and solid EuVO₄ from the Materials Project.", "At a charge of +1 the defect can capture an electron from the conduction-band bottom, which frees 2.09 eV. Its luminescence isn't settled, since its levels aren't, so these numbers are only for information. The atoms then move, by 2.5 amu^½ Å in mass-weighted distance, and give 0.76 eV to phonons, so the emission peaks at 1.33 eV. Of that relaxation, 0.18 eV is the correction for the cell's size, mostly for the ions' polarisation beyond it. The motion and its forces are only those within the cell. By the forces that set off that motion, the phonons' mean energy is 70 meV, and so the Huang–Rhys factor is 11. That makes the band 0.54 eV wide at half its height in the cold, and 0.58 eV at 300 K. The two states' parabolas cross 0.58 eV up, which is the classical barrier to capture without light. Any error in HSE06's gap passes into these energies.", "At a charge of −4 at least one starting structure didn't settle, or rearranged the whole cell, and is left out. Where Eu has a partly filled d or f shell, its levels are less sure, since r²SCAN misplaces such a shell. Spin–orbit coupling is left out, though it is strong in the f shell of Eu.", "The remaining notes are on the crystal's structure and ground state.", "The crystal lies 13 meV per atom above another structure of this formula, one from our own calculations in space group P4/n."]}, "run_times": {"this_property": ["Our DFT code, r²SCAN single point, 2 runs (14 atoms): 7 s (48 k-points) and 10 s (224 k-points) on 4 vCPUs.", "Our DFT code, r²SCAN single point with band energies (14 atoms, 48 k-points, bands at 97 k-points): 6 s on 16 vCPUs (AMD EPYC).", "Our DFT code, r²SCAN single point with band energies, 3 runs (14 atoms): from 6 s (48 k-points, bands at 8 k-points) to 9 s (48 k-points, bands at 31 k-points) on 4 vCPUs (Intel Xeon), summing to 23 s.", "Our DFT code, HSE06 single point with band energies (14 atoms, 64 k-points, bands at 3 k-points): 33 s on 16 vCPUs (AMD EPYC).", "Our DFT code, r²SCAN DFPT Γ-point phonons, permittivity and Born charges with their ground state (14 atoms, 100 k-points, further k-points of its own for the field's response): 23 s on 16 vCPUs (AMD EPYC).", "pydefect, finite-size charge corrections, 24 runs: 2 to 5 s each on 4 vCPUs, summing to 74 s.", "Its runs, timed or not, include those on the perfect crystal, and any on an element, but not those behind its hull of competing phases."]}}